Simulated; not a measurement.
{"formula": "VSbS3", "space_group": "Pnma", "property": "magnetic ground state among collinear orders", "method": {"name": "r²SCAN+rVV10", "program": "dft", "known_error": "On insulators without a U in our tests, it told rightly whether a magnet has a net moment or is an antiferromagnet in 124 of 135, missed measured ordered moments by 0.4 μB on average, and gave an order to 9 of 22 that really have none. Its competing phases and elements may have used any of our builds. Put on one zero, their energies agreed within 0.13 meV per atom in nine of ten, but about one magnetic run in fifty ended in another state."}, "notes": ["The moments are spins alone, and a site's is that within a sphere whose radius is about 0.4 of its atom's shortest bond.", "A label such as S1 counts that element's sites, in the structure's order.", "The values with spin–orbit coupling rest on a further run, with no atom moved and the spins started along c. All the others leave it out.", "Without a U, the gap in r²SCAN+rVV10 of a compound with moments on an open d shell can be several times too narrow."], "caution": "Some of these results are doubtful; see the notes after them.", "structure": {"cell": {"a": 8.423, "b": 3.649, "c": 13.388}, "sites": [["V", "4c", 0.1339, 0.25, 0.0393], ["Sb", "4c", 0.0236, 0.25, 0.6518], ["S", "4c", 0.0134, 0.25, 0.8862], ["S", "4c", 0.175, 0.25, 0.4904], ["S", "4c", 0.285, 0.25, 0.2016]], "relaxed_in": "r²SCAN+rVV10", "starting_structure": "a calculated one from the Alexandria database"}, "values": {"magnetic_order": "ferromagnetic", "kind_of_order_is_decided_in_this_method": true, "net_moment_μB_per_formula_unit": 2.0, "magnetisation_T": 0.23, "site_moments_μB": {"V": 1.69, "S1": -0.09, "S3": -0.03}, "with_spin_orbit": {"sizes_of_spin_moments_μB": {"V": 1.69}, "net_spin_moment_μB_per_formula_unit": 2.0}, "without_it_on_the_same_k_points": {"sizes_of_spin_moments_μB": {"V": 1.69}, "net_spin_moment_μB_per_formula_unit": 2.0}, "list_of_orders": [{"order": "parallel spins", "energy_meV_per_magnetic_atom": 0}, {"order": "spins opposed in none of the V–V pairs at 3.09 Å, none at 3.65 Å, all at 6.52 Å and half at 7.04 Å", "energy_meV_per_magnetic_atom": 2.4}, {"order": "spins opposed in none of the V–V pairs at 3.09 Å, none at 3.65 Å, none at 6.52 Å and all at 7.04 Å", "energy_meV_per_magnetic_atom": 5.4}, {"order": "spins opposed in half of the V–V pairs at 3.09 Å, none at 3.65 Å, half at 6.52 Å and half at 7.04 Å", "energy_meV_per_magnetic_atom": 118}, {"order": "spins opposed in all of the V–V pairs at 3.09 Å, none at 3.65 Å, none at 6.52 Å and half at 7.04 Å", "energy_meV_per_magnetic_atom": 232}]}, "ground_state": {"method": "r²SCAN+rVV10", "program": "dft", "energy_above_hull_meV_per_atom": 0}, "notes_on_the_results": {"notes": ["By their coarse meshes of k-points, the list's energies can be several meV off.", "This is the lowest state found from 12 collinear starts. The list's distances and energies, per V, are from rougher runs with fewer k-points, on the structure relaxed from parallel spins. With the two compared states relaxed and with the full k-points, the best other state lies 2.4 meV per V higher. The list leaves out further states, from +155 up."]}}